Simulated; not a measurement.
{"formula": "La4N2Se3", "space_group": "C2/c", "property": "point defect", "of": {"defect": "Br on Se's site", "site": ["Se", "8f", 0.1162, 0.1308, 0.5356]}, "method": {"name": "HSE06 supercell at one k-point, with the atoms held where r²SCAN+rVV10 left them after a search in PBEsol, and corrected for its size", "program": "VASP 6.6.1, with our DFT code for the band gap and the permittivities, and pydefect 0.10.1 for the correction"}, "notes": ["Charges from +1 to −1 were calculated, in a supercell of 54 atoms whose images lie 10.3 Å apart. There, at one mean-value k-point, away from Γ, VASP relaxed eleven defect structures with PBEsol, and then, with r²SCAN+rVV10, the best at each charge that the defect held. A relaxation stops, often at its first step in the second functional, once it is predicted to gain under 4 meV more in the first or 8 meV in the second, and that gain is counted. One that runs out of steps may have up to 50 meV left. The size correction (after Kumagai and Oba) uses a static permittivity of 15 to 23 by axis. Of two sites it is on the one that is lowest at a charge of +1, by 0.06 eV in PBEsol. Its other charges were started only there, and on another site its levels may differ.", "Only the nearest neighbours are listed, so longer bonds may be left out.", "A shallow level's depth isn't the hybrid's own, since the model takes its mass and permittivity from the study in r²SCAN.", "The remaining notes are on the crystal's structure and ground state.", "The gap in r²SCAN+rVV10 is typically 20 to 30% too narrow, by our tests."], "caution": "Some of these results are doubtful; see the notes after them.", "structure": {"cell": {"a": 13.347, "b": 10.342, "c": 6.57, "beta": 89.96}, "sites": [["La", "8f", 0.1255, 0.1816, 0.0295], ["La", "8f", 0.1647, 0.422, 0.5741], ["N", "8f", 0.2058, 0.3745, 0.9164], ["Se", "4e", 0, 0.4031, 0.25], ["Se", "8f", 0.1162, 0.1308, 0.5356]], "relaxed_in": "r²SCAN+rVV10", "starting_structure": "a calculated one from the Materials Project"}, "values": {"host_band_gap_eV": 2.39, "stable_charges": [1, 0], "transition_levels": [{"charges": "+1/0", "above_valence_band_eV": 2.35, "below_conduction_band_eV": 0.04, "kind": "shallow donor"}]}, "ground_state": {"method": "r²SCAN+rVV10", "program": "our DFT code", "energy_above_hull_meV_per_atom": 0, "magnetic_order": "none"}, "notes_on_the_results": {"notes": ["VASP then ran HSE06 on two of the defect's structures and on the perfect cell, with the atoms held. Those are the states that were stable in r²SCAN or might become so, and the hybrid hasn't tested any other charge. The valence-band top is the perfect cell's highest level, moved by r²SCAN's step from its k-point to the true top, and the gap of 2.4 eV is HSE06's by our DFT code.", "As the Fermi level rises through the gap, the defect's charge goes from +1 to 0. (+1/0) is shallow: no deeper state of its electron was found, and a hydrogen-like model with a calculated band mass of 0.98 free-electron masses binds it by roughly 0.037 eV. No negative state was found to be stable in the gap.", "Counting from the valence-band top, the study from r²SCAN+rVV10's energies, in the same gap, has (+1/0) shallow, about 0.037 eV from the conduction-band bottom by a hydrogen-like model.", "At a charge of +1, it has 6 La at 3.16 to 3.50 Å, 3 N at 3.50 to 3.81 Å and 1 Se at 3.70 Å, where Se had 6 La at 3.06 to 3.37 Å, 3 N at 3.57 to 3.80 Å and 1 Se at 3.72 Å.", "In HSE06 some of the charge is in a band at a charge of 0, so that state is left out.", "Much of the conduction-band bottom lies on La, whose 4f levels r²SCAN+rVV10 misplaces, so the defect's levels are less sure than usual. At a charge of −1 the extra electrons spread widely from each of the search's usual starting structures that settled in PBEsol, whose conduction band lies too low. So four distorted starting structures were relaxed again at a k-point where that band lies 0.14 eV higher. None gave a settled structure with those electrons localised in the gap. A DX centre isn't ruled out.", "These further numbers aren't settled. A state at a charge of 0 isn't counted, since some of the charge is in a band. If it is counted, then by HSE06's own states, at +1 and 0, (+1/0) lies 0.12 eV inside the conduction band. The energy of so spread an electron depends on the cell. At its one k-point, the perfect crystal's lowest empty level lies 0.34 eV above the conduction-band bottom, and the electron gains up to 0.10 eV by exchange with itself.", "Another form of this crystal is 2 meV per atom lower, so this one may be unstable to a distortion that this supercell can't hold."], "on_the_method": {"known_error": "Twenty donors' levels were 0.13 eV from measured ones on average, but the eight deeper than 0.1 eV were 0.3 off and the worst 1.2."}}, "run_times": {"this_property": ["Our DFT code, r²SCAN single point (18 atoms, 24 k-points): 17 s on 4 vCPUs (AMD EPYC).", "Our DFT code, r²SCAN single point (18 atoms, 90 k-points): 15 s on 16 vCPUs (AMD EPYC).", "Our DFT code, r²SCAN single point with band energies, 3 runs (18 atoms, 24 k-points): from 12 s (bands at 63 k-points) to 19 s (bands at 66 k-points) on 16 vCPUs, summing to 46 s.", "Our DFT code, r²SCAN single point with band energies (18 atoms, 24 k-points, bands at 15 k-points): 21 s on 4 vCPUs (AMD EPYC).", "Our DFT code, HSE06 single point with band energies (18 atoms, 36 k-points, bands at 5 k-points): 4.5 min on 32 vCPUs (AMD EPYC).", "Our DFT code, r²SCAN single point with band energies (18 atoms, 50 k-points, bands at 4 k-points): 31 s on 4 vCPUs (AMD EPYC).", "Our DFT code, r²SCAN DFPT Γ-point phonons, permittivity and Born charges with their ground state (18 atoms, 32 k-points, further k-points of its own for the field's response): 83 s on 16 vCPUs (AMD EPYC).", "pydefect, finite-size charge corrections, 11 runs: 2 to 3 s each on 4 vCPUs (AMD EPYC), summing to 27 s.", "Its runs, timed or not, include those on the perfect crystal, and the semilocal search for the defect's structures."]}}